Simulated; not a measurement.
{"formula": "Y2Cr4Al3C3", "space_group": "C2/c", "property": "orbital make-up of the electronic states", "method": {"name": "r²SCAN, with Löwdin's projections of the states", "program": "our DFT code", "known_error": "In our tests on 61 crystals, our DFT code and VASP agreed within 0.05 eV on a centre and 1 point on a share nine times in ten, but another choice of orbitals often changes a share by 10 to 60% of itself, and typically moves a centre by 0.1 eV, or by 0.3 for an early metal's d and 0.7 for a metal's p."}, "notes": ["Our DFT code projects the states on free atoms' orbitals, made orthogonal by Löwdin's method, and our own script averages over energy, so counts and shares are approximate.", "A shell's centre is the mean energy of the middle 80% of its filled states, over all its element's atoms, and its marks are the means around their 10% and 90% points. Its count includes its share of the bonds, so a formally empty shell has one too.", "Energies are from the Fermi level, and states are counted down to −17 eV. A shell may have gaps between its marks, so its centre is a mean and needn't be a level. Weight in a distant band can pull a mark far out, and the centre too.", "Densities of states are of both spins, and are converged to about 5%, except beside narrow peaks and in dips. Those at the Fermi level are averaged over about 0.1 eV, so beside a steep edge they take in its tail.", "The rest of the states lies in shells that aren't named, such as most elements' outer s, or in no orbital, as between the atoms. Most metals' empty p shells aren't projected on, so their neighbours' counts and shares take in part of that weight.", "The d shell of Y is wide enough to take in part of the neighbours' states, so its weight in the filled states and at the Fermi level can be too high.", "The remaining notes are on the crystal's structure and ground state.", "r²SCAN can give a metal moments that are too large, or that the real one lacks, and can choose the wrong order."], "structure": {"cell": {"a": 9.305, "b": 5.379, "c": 13.598, "beta": 103.14}, "sites": [["Y", "8f", 0.0402, 0.079, 0.883], ["Cr", "8f", 0.1075, 0.4046, 0.0725], ["Cr", "8f", 0.232, 0.4226, 0.4276], ["Al", "4e", 0, 0.4228, 0.25], ["Al", "8f", 0.2483, 0.1652, 0.2503], ["C", "4c", 0.25, 0.25, 0], ["C", "8f", 0.09, 0.2705, 0.4999]], "relaxed_in": "r²SCAN", "starting_structure": "a calculated one from the Open Quantum Materials Database"}, "values": {"filled_shells": {"Y 4d": {"electrons_per_atom": 2.2, "centre_eV": null, "lower_mark_eV": null, "upper_mark_eV": -0.6}, "Cr 3d": {"electrons_per_atom": 5.0, "centre_eV": -2.28, "lower_mark_eV": -5.5, "upper_mark_eV": -0.5}, "Al 3p": {"electrons_per_atom": 2.4, "centre_eV": -3.01, "lower_mark_eV": null, "upper_mark_eV": -0.8}, "C 2p": {"electrons_per_atom": 3.2, "centre_eV": -3.79, "lower_mark_eV": -5.2, "upper_mark_eV": -1.8}}, "states_at_the_fermi_level_per_eV_per_atom": 0.4, "mean_states_per_eV_per_atom_in_ranges_from_the_fermi_level": {"−1.5 to 0 eV": 0.69, "−0.3 to 0 eV": 0.43, "0 to 0.3 eV": 0.38, "0 to 1.5 eV": 0.51}, "shares_at_the_fermi_level_percent": {"Cr 3d": 61, "Y 4d": 12, "Al 3p": 11, "C 2p": 10, "the rest": 5}, "states_at_the_fermi_level_per_eV_per_atom_of_its_element": {"Y 4d": 0.29, "Cr 3d": 0.73, "Al 3p": 0.18, "C 2p": 0.16}}, "ground_state": {"method": "r²SCAN", "program": "our DFT code", "energy_above_hull_meV_per_atom": 0, "magnetic_order": "antiferromagnetic"}, "notes_on_the_results": {"notes": ["Part of Y 4d lies far down, among the s bands, which pull its lower mark down to −8.6 eV, and can pull its centre too, which comes out at −2.89 eV, so neither is given as a value.", "Part of Al 3p lies far down, among the s bands, which pull its lower mark down to −6.8 eV, so that isn't given as a value.", "Within 1.5 eV of the Fermi level the density of states, per eV and atom and averaged over about 0.1 eV, is highest (1.02) at −1.35 eV. It stays above half of that from −2.43 to −0.28 eV, which reaches beyond those 1.5 eV. Within 1.5 eV of the Fermi level it is lowest (0.31) at +0.35 eV."]}, "run_times": {"this_property": ["Our DFT code, r²SCAN single point with density of states (24 atoms, 192 k-points, 980-point k-mesh for the density of states, spin-polarised): 6.8 min on 16 vCPUs (AMD EPYC)."]}}